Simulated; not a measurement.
{"formula": "LuRuH4", "space_group": "Ama2", "property": "band gap", "method": {"name": "HSE06, without phonons or spin–orbit coupling", "program": "dft", "known_error": "In our tests HSE06 closed several narrow gaps, of up to 0.3 eV, and an optical one of 0.75 eV. A zero can also be false where the real crystal has a lower symmetry."}, "values": {"band_gap_eV": 0.0}, "structure": {"cell": {"a": 4.603, "b": 11.391, "c": 3.883}, "sites": [["Lu", "4b", 0.25, 0.1334, 0], ["Ru", "4b", 0.25, 0.4068, -0.007], ["H", "4a", 0, 0, 0.6819], ["H", "4b", 0.25, 0.4027, 0.5392], ["H", "8c", 0.01, 0.1946, 0.4807]], "relaxed_in": "r²SCAN", "starting_structure": "a guess, made by putting other elements into another crystal's structure, and relaxing or resizing it with learned potentials"}, "ground_state": {"method": "r²SCAN", "program": "dft", "energy_above_hull_meV_per_atom": 0, "band_gap_eV": 0.0, "magnetic_order": "none"}, "run_times": {"this_property": ["HSE06 single point with band energies (12 atoms, 144 k-points, bands at 6 k-points): 32 s on 16 vCPUs (Intel Xeon).", "HSE06 single point (12 atoms, 144 k-points): 21 s on 16 vCPUs (Intel Xeon).", "Together these used 14 vCPU-minutes."]}}